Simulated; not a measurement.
{"formula": "NaScCrCl6", "space_group": "C2/c", "property": "relaxed structure and formation energy", "method": {"name": "r²SCAN+U+rVV10 (U = 1 eV on Cr)", "program": "dft", "known_error": "On oxides and halides with a U in our tests, it missed measured formation enthalpies by 0.03 eV per atom and volumes by 2% on average. Its competing phases and elements may have used any of our builds. Put on one zero, their energies agreed within 0.13 meV per atom in nine of ten, but about one magnetic run in fifty ended in another state."}, "notes": ["A learned potential took the relaxation's first steps, and DFT finished it. No distortion of lower symmetry was looked for, except any that an order of spins or orbitals brings, so the crystal may be unstable against one.", "The hull is built from a list of measured and predicted phases of these elements, in the same method. Most of those were relaxed by a learned potential and then loosely by DFT, which in a few left the potential's cell as it was.", "The energies of the metals with a U, and of O₂, F₂ and Cl₂, each have a shift that is fitted to measured formation enthalpies.", "A label such as Cl1 counts that element's sites, in the structure's order.", "The formation energy is relative to bcc Na, hcp Sc (ferromagnetic in r²SCAN+rVV10, unlike the real metal; the moments lower that metal by about 40 meV per Sc atom), Cr's fitted energy and Cl₂'s fitted energy.", "Our list of phases has no other structure of this formula, so none was compared.", "In our tests on five chlorides and bromides, the gap in r²SCAN with a U was up to 1.5 eV too narrow.", "r²SCAN+U+rVV10 can choose the wrong magnetic order, or give one to a crystal that really has none.", "With a U, an order of the d orbitals can distort a crystal far more than it really does."], "caution": "Some of these results are doubtful; see the notes after them.", "structure": {"cell": {"a": 6.563, "b": 10.814, "c": 12.074, "beta": 92.14}, "sites": [["Na", "4a", 0, 0, 0], ["Sc", "4e", 0, 0.3294, 0.25], ["Cr", "4e", 0, 0.6683, 0.25], ["Cl", "8f", 0.1371, 0.4944, 0.8677], ["Cl", "8f", 0.1641, 0.1805, 0.3743], ["Cl", "8f", 0.1794, 0.1754, 0.8601]], "relaxed_in": "r²SCAN+U+rVV10 (U = 1 eV on Cr)", "before_relaxation": {"source": "a calculated one from the Alexandria database", "space_group": "P-31c", "cell": {"a": 6.444, "c": 12.601}, "sites": [["Na", "2b", 0, 0, 0], ["Sc", "2c", "1/3", "2/3", 0.25], ["Cr", "2d", "2/3", "1/3", 0.25], ["Cl", "12i", 0.0001, 0.3602, 0.6373]]}}, "values": {"formation_energy_eV_per_atom": -1.99, "energy_above_hull_meV_per_atom": 4, "band_gap_eV": 1.5, "gap_is_direct": false, "least_direct_gap_eV": 1.52, "density_g_per_cm3": 2.58, "volume_Å3_per_atom": 23.79, "magnetic_order": "ferromagnetic", "kind_of_order_is_decided_in_this_method": false, "net_moment_μB_per_formula_unit": 4.0, "dimensions_of_bonding": 3, "is_polar": false, "nearest_neighbours_Å": {"Cr–Cl": 2.41, "Sc–Cl": 2.43, "Na–Cl": 2.72}, "neighbours": {"Na": "6 Cl (2 at 2.72, 2 at 2.82 and 2 at 2.83 Å) [NaCl₆ octahedron]", "Sc": "6 Cl (2 at 2.43, 2 at 2.52 and 2 at 2.53 Å) [ScCl₆ octahedron, angles 82 to 97°]", "Cr": "6 Cl (2 at 2.41, 2 at 2.43 and 2 at 2.72 Å) [CrCl₆ octahedron, uneven bonds, angles 83 to 94°]", "Cl1": "1 Cr at 2.41 Å, 1 Sc at 2.52 Å and 1 Na at 2.82 Å", "Cl2": "1 Sc at 2.43 Å, 1 Cr at 2.72 Å and 1 Na at 2.72 Å", "Cl3": "1 Cr at 2.43 Å, 1 Sc at 2.53 Å and 1 Na at 2.83 Å"}, "shortest_distances_of_other_pairs_Å": {"Sc–Cr": 3.67}, "lowest_mixture_of_other_formulas": [{"formula": "Na3ScCl6", "space_group": "P2_1/c", "share_of_atoms": 0.37, "formation_energy_eV_per_atom": -2.231, "structure_is_from": "the Materials Project"}, {"formula": "CrCl2", "space_group": "Pnnm", "share_of_atoms": 0.333, "formation_energy_eV_per_atom": -1.346, "structure_is_from": "the Materials Project"}, {"formula": "ScCl3", "space_group": "R-3", "share_of_atoms": 0.296, "formation_energy_eV_per_atom": -2.426, "structure_is_from": "the Materials Project"}], "energy_above_that_mixture_meV_per_atom": 4}, "notes_on_the_results": {"notes": ["The lowest orders that were compared lie within 1 meV per magnetic atom of each other, so in this method the crystal would order only below about 10 K, if at all, unless other pairs of spins couple more strongly.", "The crystal's relaxation began in space group P-31c with 18 atoms in the primitive cell, and didn't keep that symmetry.", "Through its 6 Cl, Na shares corners with 6 Sc and 6 Cr. Through its 6 Cl, Sc shares edges with 3 Cr, and corners with 6 Na. Through its 6 Cl, Cr shares edges with 3 Sc, and corners with 6 Na.", "The magnetic order is undecided, since the lowest states are too close to rank with confidence.", "Occupations of the d shells' natural orbitals, out of 1 for each spin, with U = 1 eV on Cr: Cr, majority 0.99 × 3, 0.98, 0.26 and minority 0.16, 0.09, 0.05, 0.04 × 2.", "The electrons with a U may settle in several states, and this is the lowest that a search found in this cell. The orbitals with a U have less symmetry than the starting structure, and the atoms were free to follow.", "The band gap is indirect, from Γ to a point near k = (0.3, 0.61, 0.25). Both edges of the gap belong to the majority spin. The least direct gap within one spin lies at a point near k = (0.3, 0.61, 0.25). Here k is in the reciprocal axes of the conventional cell."]}, "run_times": {"relaxation_and_ground_state": ["The learned potential PET-OMat, first guess at the structure, which DFT may not use (18 atoms): 6 s on 4 vCPUs (AMD EPYC).", "r²SCAN+U+rVV10 single point (18 atoms, 32 k-points, spin-polarised): 1.8 min on 4 vCPUs (Intel Xeon).", "r²SCAN+U+rVV10 search for the lowest filling of the orbitals, 3 runs (18 atoms, 12 k-points, spin-polarised, light settings): 57 s to 8.1 min each on 4 vCPUs (Intel Xeon), summing to 13 min.", "r²SCAN+U+rVV10 single point, 7 runs (18 atoms, spin-polarised): from 24 s (18 k-points, light settings) to 86 s (32 k-points) on 4 vCPUs (Intel Xeon), summing to 6.3 min.", "r²SCAN+U+rVV10 single point, 18 runs (spin-polarised): from 8 s (36 atoms, 12 k-points, light settings) to 38 s (18 atoms, 108 k-points) on 16 vCPUs, summing to 5.1 min.", "r²SCAN+U+rVV10 relaxation, 2 runs (18 atoms, spin-polarised): 10 s (24 k-points, 6 steps) and 33 s (48 k-points, 7 steps) on 16 vCPUs.", "r²SCAN+U+rVV10 single point with band energies, 2 runs (18 atoms, 108 k-points, spin-polarised): 38 s (bands at 43 k-points) and 45 s (bands at 50 k-points) on 16 vCPUs (Intel Xeon).", "Together these used 3.3 vCPU-hours."]}}